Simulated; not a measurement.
{"formula": "Ru2VSi", "space_group": "Fm-3m", "property": "relaxed structure and ground state", "method": {"name": "optB88-vdW", "program": "VASP 6.6.1", "in_general": "The crystal is relaxed with density functional theory in VASP, a plane-wave PAW code, using optB88-vdW, a nonlocal van der Waals functional, with spin. DFT starts from a learned potential's guess (PET-MAD or PET-OMat) where that lies near the starting structure, and from the starting structure too where the guess goes far. A few collinear magnetic orders are tried wherever a moment survives, and the relaxation keeps the starting symmetry unless such an order lowers it. All this is at 0 K, for perfectly ordered crystals, without zero-point energy, spin–orbit coupling or a Hubbard U. VASP gives the energies, forces and stresses, and our own optimiser moves the atoms and the cell, with the stress corrected for the finite cutoff.", "caveats": ["This functional's exchange is a GGA's, which makes a magnetic insulator's gap far too narrow, or closes it. In our test rev-vdW-DF2 gave NiCl₂ 1.0 eV, where HSE06 gave 4.2."]}, "notes": ["This functional's exchange is a GGA's, which makes a magnetic insulator's gap far too narrow, or closes it. In our test rev-vdW-DF2 gave NiCl₂ 1.0 eV, where HSE06 gave 4.2."], "values": {"volume_Å3_per_atom": 13.09, "density_g_per_cm3": 8.92, "formation_energy_eV_per_atom": -0.488, "band_gap_eV": 0.0, "magnetic_order": "antiferromagnetic", "net_spin_moment_μB_per_formula_unit": 0.0, "largest_atomic_spin_moment_μB": 0.83}, "structure": {"cell": {"a": 5.938}, "sites": [["Ru", "8c", 0.25, 0.25, 0.25], ["V", "4a", 0, 0, 0], ["Si", "4b", 0.5, 0.5, 0.5]], "relaxed_in": "optB88-vdW", "starting_structure": "a calculated one from the Materials Project", "before_relaxation": {"space_group": "Fm-3m", "cell": {"a": 5.907}, "sites": [["Ru", "8c", 0.25, 0.25, 0.25], ["V", "4a", 0, 0, 0], ["Si", "4b", 0.5, 0.5, 0.5]]}}, "notes_on_the_results": {"notes": ["Relaxed Ru₂VSi: space group Fm-3m, 4 atoms in the primitive cell, 13.09 Å³ per atom, 8.92 g/cm³", "Neighbours: Ru has 4 Si at 2.57 Å, 4 V at 2.57 Å and 6 Ru at 2.97 Å. V has 8 Ru at 2.57 Å and 6 Si at 2.97 Å. Si has 8 Ru at 2.57 Å and 6 V at 2.97 Å.", "Formation energy: −0.488 eV per atom, from hcp Ru (space group P6_3/mmc), bcc V (space group Im-3m) and Si (space group Fd-3m).", "Magnetism: antiferromagnetic, with no net moment. Spins are opposed in 2/3 of the V–V pairs at 4.20 Å and in none at 5.94 Å. The spins form alternating (100) layers, 3.0 Å apart. The moments within atomic spheres, whose radii are about 0.4 of each atom's shortest bond and so grow with it, are V ±0.83 μB.", "This is the lowest state found from five collinear starts. On the structure relaxed from parallel spins, rougher runs with fewer k-points give the states these energies in meV per V, by the share of V–V pairs that are opposed: this order (2/3 at 4.20 Å and none at 5.94 Å), −10.2; parallel, 0; half at 4.20 Å and all at 5.94 Å, +3.4; 2/3 at 4.20 Å and 1/3 at 5.94 Å, +4.4. With each relaxed and with the full k-points, this state lies 8.8 meV per V below parallel spins. The list leaves out the state without moments, which lies at +61.", "Band gap (optB88-vdW): none, so it is a metal. The density of states at the Fermi level, averaged over about 0.1 eV, is 0.61 per eV per atom."]}, "run_times": {"this_calculation": ["The learned potential PET-OMat, first guess at the structure, which DFT may not use (4 atoms): 7 s on 4 vCPUs (Intel Xeon).", "VASP, optB88-vdW single point, 8 runs: from 19 s (4 atoms, 432 k-points, light settings) to 3.9 min (8 atoms, 1,372 k-points, spin-polarised) on 16 vCPUs, summing to 9.5 min.", "VASP, optB88-vdW single point (16 atoms, 128 k-points, spin-polarised, light settings): 3.6 min on 32 vCPUs (AMD EPYC).", "The learned potential PET-OMat, finite-difference Hessian to precondition DFT's relaxation, 3 runs: from 10 s to 15 s (both of those: 4 atoms) on 4 vCPUs (Intel Xeon), summing to 39 s.", "VASP, optB88-vdW relaxation, 4 runs (spin-polarised): from 2.0 min (4 atoms, 7×7×7 k-mesh, 3 steps) to 14 min (8 atoms, 1,372 k-points, 4 steps) on 16 vCPUs, summing to 23 min.", "VASP, optB88-vdW single point with band energies (8 atoms, 1,372 k-points, bands at 123 k-points, spin-polarised): 6.5 min on 16 vCPUs (Intel Xeon).", "Together these used 12 vCPU-hours."]}}